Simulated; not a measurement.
{"formula": "KYSiS4", "space_group": "P2_1", "property": "dielectric response", "method": {"name": "r²SCAN perturbation theory, at 0 K", "program": "dft", "known_error": "In our tests against measurements, in r²SCAN, electronic permittivities of main-group and closed-shell compounds were typically 4% too high (65 crystals), and static ones under 20 were 4% off (85, mostly measured at room temperature)."}, "notes": ["The indices and the reflectance, at normal incidence, hold well below the gap and above the vibrations, and the polarisability is by Clausius and Mossotti's relation. A single permittivity is a mean over directions, and the single index and the reflectance follow from the mean electronic permittivity. The principal indices are listed lowest first, and the birefringence is their spread.", "Tensors have x along a and y in the plane of a and b, and a Born tensor is that of the atom at its site's listed position, with a row for each direction of the field. An element's sites are numbered in the structure's order.", "The listed frequencies are harmonic, at Γ and transverse, with each degenerate set given once. Stability away from Γ wasn't calculated.", "The static permittivity is for a cell that keeps its shape, so it leaves out any part from a piezoelectric strain.", "The remaining notes are on the crystal's structure and ground state.", "The gap in r²SCAN is typically 20 to 30% too narrow, by our tests."], "caution": "Some of these results are doubtful; see the notes after them.", "values": {"static_permittivity": 9.28, "electronic_permittivity": 4.24, "ionic_permittivity": 5.04, "refractive_index": 2.06, "principal_refractive_indices": [1.897, 2.108, 2.161], "birefringence": 0.264, "reflectance_below_the_gap": 0.12, "electronic_polarisability_Å3_per_formula_unit": 21.5, "static_permittivity_tensor": [[10.6, 0, -0.01], [0, 10.8, 0], [-0.01, 0, 6.47]], "electronic_permittivity_tensor": [[4.67, 0, -0.04], [0, 4.44, 0], [-0.04, 0, 3.6]], "born_charges_e": [{"site": "K", "mean": 1.35, "tensor": [[1.13, -0.01, -0.02], [0, 1.17, 0.01], [-0.08, -0.02, 1.73]]}, {"site": "Y", "mean": 3.3, "tensor": [[4.25, 0.01, -0.17], [0.07, 3.55, -0.04], [0.12, 0.17, 2.1]]}, {"site": "Si", "mean": 2.32, "tensor": [[3.02, 0.11, 0.02], [0.07, 2.45, 0.41], [-0.34, 0.03, 1.5]]}, {"site": "S1", "mean": -1.76, "tensor": [[-2.16, 0.35, -0.24], [0.36, -1.76, -0.38], [-0.15, -0.18, -1.36]]}, {"site": "S2", "mean": -1.72, "tensor": [[-2.37, 0.06, 0.18], [0.11, -1.06, 0.02], [0.32, 0.09, -1.71]]}, {"site": "S3", "mean": -1.78, "tensor": [[-1.96, -0.09, 0.2], [-0.11, -2.29, 0.25], [0.1, 0.17, -1.1]]}, {"site": "S4", "mean": -1.71, "tensor": [[-1.91, 0, 0.02], [-0.02, -2.05, 0.2], [0.03, 0.05, -1.17]]}], "infrared_active_frequencies_cm-1": [71, 73, 78, 82, 99, 102, 103, 108, 116, 119, 122, 128, 142, 151, 153, 161, 169, 180, 184, 188, 190, 206, 223, 226, 242, 251, 268, 276, 277, 294, 302, 408, 411, 505, 509, 537, 544, 563, 565], "permittivity_that_each_adds": [0.31, 0.34, 0.12, 0.05, 0.0, 0.02, 0.06, 0.85, 0.01, 0.1, 0.01, 0.56, 0.01, 0.0, 0.04, 0.11, 0.52, 0.31, 0.69, 0.0, 0.0, 0.01, 0.03, 0.11, 0.01, 0.07, 0.04, 0.19, 0.03, 0.0, 0.07, 0.0, 0.0, 0.15, 0.01, 0.01, 0.07, 0.15, 0.0], "other_optical_frequencies_cm-1": [], "highest_polar_longitudinal_frequency_cm-1": 594}, "structure": {"cell": {"a": 6.408, "b": 6.622, "c": 8.594, "beta": 107.49}, "sites": [["K", "2a", 0.232, 0, 0.4353], ["Y", "2a", 0.2702, 0.0217, 0.9499], ["Si", "2a", 0.2785, 0.4846, 0.1751], ["S", "2a", 0.0791, 0.4311, 0.9324], ["S", "2a", 0.0816, 0.4856, 0.3308], ["S", "2a", 0.4759, 0.7489, 0.2018], ["S", "2a", 0.4814, 0.7526, 0.7783]], "relaxed_in": "r²SCAN", "starting_structure": "a calculated one from the Materials Project"}, "ground_state": {"method": "r²SCAN", "program": "dft", "energy_above_hull_meV_per_atom": 0, "magnetic_order": "none"}, "notes_on_the_results": {"notes": ["The k-mesh may be coarse for the vibrations. It wasn't refined further, since a small error in their forces would change the static permittivity by under 4%.", "Of the 5.04 that the ions add to the mean permittivity, 0.85 comes from the vibration at 108 cm⁻¹ (kinetic energy 64% S and 30% Y), 0.69 from that at 184 cm⁻¹ (54% Y, 32% S and 13% Si) and 0.56 from that at 128 cm⁻¹ (79% K and 13% S). The lowest vibration that adds 0.1 or more is at 71 cm⁻¹ (87% K), and adds 0.31. The polar vibrations' mean frequency, weighted by what each adds and taken over inverse squares, is 122 cm⁻¹.", "The lowest optical vibration's kinetic energy is 87% K, and the highest one's 66% Si and 33% S."]}, "run_times": {"this_property": ["r²SCAN DFPT Γ-point phonons, permittivity and Born charges with their ground state (14 atoms, 30 k-points, further k-points of its own for the field's response): 45 s on 16 vCPUs (AMD EPYC)."]}}